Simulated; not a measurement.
{"formula": "Sr2Pt2Cu", "space_group": "Immm", "property": "plasma frequency and Fermi velocity", "method": {"name": "r²SCAN", "program": "The DFT code and BoltzTraP2 26.3.1", "known_error": "In our tests on 28 metals, its plasma frequencies missed the measured ones by 13% in the median and were mostly too high, most of all in the magnets Fe and FeSn, at 1.7 and 2.6 times the measured."}, "notes": ["BoltzTraP2 interpolated the bands from 298 irreducible k-points. The sums over the Fermi surface are at 300 K, without spin–orbit coupling. The plasma frequency is Drude's, unscreened. All electrons are taken to have one mean free path λ, which isn't calculated. Correlations that make electrons heavier are left out."], "structure": {"cell": {"a": 4.407, "b": 5.618, "c": 9.175}, "sites": [["Sr", "4i", 0, 0, 0.3064], ["Pt", "4g", 0, 0.2487, 0], ["Cu", "2b", 0, 0.5, 0.5]], "relaxed_in": "r²SCAN", "starting_structure": "a calculated one from the Alexandria database"}, "values": {"plasma_frequency_eV": 4.17, "rms_fermi_velocity_1e5_m_per_s": 6.99, "resistivity_times_mean_free_path_1e-16_ohm_m2": 20.6, "lowest_plasma_frequency_eV": 3.23, "highest_plasma_frequency_eV": 5.05, "resistivity_times_mean_free_path_along_best_axis_1e-16_ohm_m2": 16.5, "resistivity_times_mean_free_path_along_worst_axis_1e-16_ohm_m2": 31.6}, "ground_state": {"method": "r²SCAN", "program": "dft", "energy_above_hull_meV_per_atom": 0, "magnetic_order": "none"}, "notes_on_the_results": {"notes": ["The plasma frequency is 5.05 eV along b, 4.04 along a and 3.23 along c, with a root mean square of 4.17. On their own k-mesh, these sums have 0.31 states per eV and atom at the Fermi level.", "The resistivity times λ is 16.5 × 10⁻¹⁶ Ω m² along b, 18.8 along a and 31.6 along c, with a harmonic mean of 20.6."]}, "run_times": {"this_property": ["r²SCAN single point with band energies, 3 runs (5 atoms, 432 k-points): from 17 s (bands at 130 k-points) to 32 s (bands at 320 k-points) on 4 vCPUs (AMD EPYC), summing to 72 s.", "BoltzTraP2, band interpolation and Boltzmann transport, 2 runs (5 atoms, 3 bands): 6 s (130 irreducible k-points) and 7 s (298 irreducible k-points) on 4 vCPUs (AMD EPYC).", "Together these used 5.7 vCPU-minutes."]}}